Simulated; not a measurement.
{"formula": "Ta2WFe", "space_group": "P4/mmm", "property": "plasma frequency and Fermi velocity", "method": {"name": "r²SCAN", "program": "The DFT code and BoltzTraP2 26.3.1", "known_error": "In our tests on 28 metals, its plasma frequencies missed the measured ones by 13% in the median and were mostly too high, most of all in the magnets Fe and FeSn, at 1.7 and 2.6 times the measured."}, "notes": ["BoltzTraP2 interpolated the bands from 1903 irreducible k-points. The sums over the Fermi surface are at 300 K, without spin–orbit coupling. The plasma frequency is Drude's, unscreened. All electrons are taken to have one mean free path λ, which isn't calculated. Correlations that make electrons heavier are left out.", "These are the figures of the magnetic order that is given, and can change much with that order.", "The remaining notes are on the crystal's structure and ground state.", "r²SCAN puts the magnetic metals Cr, Fe and Co too low in energy beside many of their compounds, so one that has been made can seem unstable, most of all where that element is among its competing phases.", "r²SCAN can give a metal moments that are too large, or that the real one lacks, and can choose the wrong order."], "values": {"plasma_frequency_eV": 5.37, "rms_fermi_velocity_1e5_m_per_s": 5.33, "resistivity_times_mean_free_path_1e-16_ohm_m2": 9.98, "lowest_plasma_frequency_eV": 5.35, "highest_plasma_frequency_eV": 5.39, "resistivity_times_mean_free_path_along_best_axis_1e-16_ohm_m2": 9.76, "resistivity_times_mean_free_path_along_worst_axis_1e-16_ohm_m2": 10.4, "spin_polarisation_of_current_percent": -18}, "structure": {"cell": {"a": 3.178, "c": 6.228}, "sites": [["Ta", "2g", 0, 0, 0.2577], ["W", "1c", 0.5, 0.5, 0], ["Fe", "1d", 0.5, 0.5, 0.5]], "relaxed_in": "r²SCAN", "starting_structure": "a calculated one from the Alexandria database"}, "ground_state": {"method": "r²SCAN", "program": "dft", "energy_above_hull_meV_per_atom": 54, "magnetic_order": "ferromagnetic"}, "notes_on_the_results": {"notes": ["The plasma frequency is 5.39 eV in the ab plane and 5.35 along c, with a root mean square of 5.37.", "The resistivity times λ is 9.76 × 10⁻¹⁶ Ω m² in the ab plane and 10.4 along c, with a harmonic mean of 9.98.", "The mean plasma frequency is 3.44 eV for the majority spin and 4.13 eV for the minority spin, which add in squares. In these sums the two spins have 0.37 and 0.24 states per eV and atom, with root-mean-square velocities of 4.38 and 6.54 × 10⁵ m/s. With one relaxation time, the current's spin polarisation is 18%, in favour of the minority spin."]}, "run_times": {"this_property": ["r²SCAN single point with band energies, 8 runs (4 atoms, 3,388 k-points, spin-polarised): from 13 s (bands at 126 k-points) to 18 s (bands at 952 k-points) on 16 vCPUs (AMD EPYC), summing to 2.0 min.", "BoltzTraP2, band interpolation and Boltzmann transport, 4 runs (4 atoms, 12 bands): from 16 s (288 irreducible k-points) to 50 s (1,903 irreducible k-points) on 4 vCPUs (AMD EPYC), summing to 1.8 min.", "Together these used 39 vCPU-minutes."]}}